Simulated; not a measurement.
{"material": "amorphous SiO₂/largely crystalline HfO₂ with an oxide layer of 50% Na and 50% Ti", "family": "dipole layers between amorphous silica and largely crystalline hafnia", "design": {"dopant": "Ti", "codopant": "Na", "share": 50}, "added_cations_1e14_per_cm2": {"Na": 3.63, "Ti": 3.63}, "method": "Learned potentials made this structure. NEP89 quenched the two films, and PET-MAD relaxed them, and then, with every mass set to 25 u, melted the middle of the stack at 5000 K, held it at 3200 K for 4.5 ps, cooled it to 1400 K in 9 ps and then to 100 K, and relaxed it. r²SCAN at 500 eV (PAW, Γ point, dipole correction) then relaxed it for up to 12 steps, towards 0.12 eV/Å. Atoms tagged 0 stayed where the potentials put them, and those tagged 2 moved as one body. The undoped stacks' and crystalline oxides' values were calculated beforehand in the DFT code, with the same PAW files. A threshold shift is the vacuum step of a blank, which is the same stack with a layer of HfO₂, less this stack's.", "check_against_measurements": "This method missed its check: for six elements, differences between mean shifts were 0.32 V off, where 0.25 was allowed and predicting no change gives 0.44. That supports a large change's direction, and not its size. The other quantities are unchecked. No measured shift was compared for Na. Measured with Ti alone, in other stacks: about +0.25 V for 1 nm of its oxide (Maeng et al., Applied Physics Letters 96, 082905, 2010).", "limits": "There is no silicon channel, gate metal or fixed charge, and the layer was put at the interface by hand. The potentials have no explicit long-range electrostatics. PET-MAD's energies favour large dipoles more than r²SCAN's do, so it probably exaggerates differences between layers. The slab's free faces can set its gap. The melt's height is fixed by an assumed volume for each oxide, which the added thickness mostly repeats.", "note": "This is one small glass. Its step scatters from glass to glass by 0.6 to 1.2 V, depending on the layer, so only the mean of many is a prediction. A state's shares are as the DFT code divides it among the atoms, and another division would give other shares.", "zero_of_the_shifts": "The blank only adds HfO₂ to HfO₂, which should shift nothing, yet its vacuum step lies 0.26 ± 0.05 V from that of the stack with no layer, for an unknown cause. So the zero of these shifts is unsure by about that much, and those from the blank were mostly more negative than the measured ones.", "threshold_shift_of_all_cells_V": {"mean": -0.97, "standard_error": 0.075, "cells": 127, "mean_from_the_stack_with_no_layer": -0.704}, "r2SCAN": {"vacuum_step_hafnia_less_silica_eV": -1.638, "slab_gap_eV": 2.096, "highest_filled_state_shares": {"O": 0.93, "Si": 0.05, "Hf": 0.0, "Ti": 0.0, "Na": 0.01}, "lowest_empty_state_shares": {"O": 0.21, "Si": 0.01, "Hf": 0.04, "Ti": 0.73, "Na": 0.0}, "threshold_shift_V": 0.054, "largest_force_left_eV_per_angstrom": 0.087, "dopants": {"Na": {"effective_coordination_number": 3.99, "oxygen_bond_angstrom": 2.405, "share_of_its_oxygens_on_Si": 0.46, "share_of_its_oxygens_on_Hf": 0.54}, "Ti": {"effective_coordination_number": 4.14, "oxygen_bond_angstrom": 1.888, "share_of_its_oxygens_on_Si": 0.26, "share_of_its_oxygens_on_Hf": 0.68}}, "Si_O_Si_bridges": 44, "oxygens_on_one_Si": 8, "O_O_bonds": 0}, "structure_from_the_learned_potentials": {"cell_angstrom": [10.5, 10.5, 29.0], "elements": "O O Si O O O O Si O O O Si O O O Si O Si Si O O O O O O O Si O Si Si O O O Si O O Si O Si O Si O O O O Si O O Si O Si O O O O Si O O Si O O Si Si O O Si Si O Si Si O O O Hf O Hf O Hf Hf Hf Hf Hf O O O O O Hf O O O O O O O Hf O Hf O Hf O Hf O O Hf O Hf O Hf O O O Hf O O O O Hf O O O O O Hf O Hf Hf O O O Hf O Hf O O O O Hf O Hf O O O O O O O Ti Na O O O Ti Ti O Na O Na O O Na Ti", "tags": "011101100111100111110100110110010101000001100110000011000111101100001101111222121222221211121211222122211122121111222122121211211211111122222121111111111111111111", "positions_angstrom": [[8.967, 6.445, 8.516], [9.652, 0.431, 13.82], [1.567, 3.199, 12.165], [4.754, 6.797, 10.125], [9.405, 0.626, 8.402], [9.398, 6.44, 12.961], [9.32, 4.921, 10.706], [9.169, 3.607, 6.647], [5.308, 5.463, 5.688], [5.645, 4.188, 13.6], [8.032, 8.687, 12.628], [6.821, 8.263, 11.606], [3.149, 8.04, 12.02], [7.286, 8.563, 8.28], [1.901, 3.538, 7.929], [0.036, 0.444, 12.44], [7.323, 0.54, 9.728], [2.062, 4.335, 9.303], [8.864, 0.092, 9.8], [2.679, 9.554, 9.984], [4.008, 9.13, 7.769], [3.652, 4.663, 9.441], [6.119, 5.39, 8.121], [0.86, 5.498, 9.19], [5.912, 9.478, 11.04], [7.374, 5.254, 15.445], [3.455, 10.267, 8.764], [8.285, 4.163, 13.082], [2.596, 9.536, 11.586], [6.698, 5.622, 6.569], [3.082, 10.198, 5.607], [9.534, 0.679, 11.169], [2.336, 0.606, 7.94], [9.012, 7.833, 13.685], [7.866, 4.524, 6.222], [0.99, 1.761, 12.588], [9.377, 0.523, 6.775], [7.292, 7.122, 6.214], [1.704, 3.716, 6.326], [3.676, 7.601, 5.473], [1.979, 0.696, 6.346], [1.051, 9.715, 12.089], [5.738, 7.358, 12.444], [3.804, 6.419, 7.653], [4.608, 0.813, 9.287], [4.053, 4.421, 13.421], [5.811, 1.605, 11.64], [8.884, 2.026, 6.323], [8.414, 7.812, 9.19], [9.402, 3.874, 8.232], [4.685, 5.792, 8.844], [0.396, 0.261, 6.198], [1.701, 3.403, 10.577], [3.099, 3.15, 12.849], [2.661, 4.949, 5.764], [9.754, 5.168, 9.137], [0.123, 4.007, 5.965], [0.47, 4.308, 12.706], [7.14, 4.13, 14.273], [3.777, 5.602, 12.352], [7.544, 7.332, 10.491], [7.172, 8.71, 6.646], [9.487, 4.955, 12.325], [3.474, 0.214, 12.228], [8.358, 9.813, 6.277], [4.127, 9.036, 6.152], [3.829, 6.07, 6.07], [2.122, 2.226, 5.77], [4.345, 6.966, 11.697], [5.842, 0.578, 10.467], [5.762, 9.239, 5.98], [9.347, 9.002, 9.75], [7.373, 3.749, 19.901], [6.433, 1.553, 16.369], [1.973, 0.27, 18.474], [3.86, 9.41, 21.992], [0.358, 5.529, 23.472], [2.107, 1.573, 23.095], [5.459, 10.249, 19.05], [7.355, 4.166, 22.002], [5.973, 7.057, 19.606], [2.108, 6.826, 23.1], [9.098, 5.576, 21.52], [7.36, 7.974, 23.527], [9.096, 0.325, 21.509], [0.358, 7.971, 23.523], [3.827, 9.416, 19.964], [0.357, 4.163, 21.997], [7.146, 8.967, 19.891], [4.263, 1.511, 19.515], [3.692, 3.996, 19.882], [5.61, 8.295, 21.711], [4.501, 7.184, 15.664], [2.107, 5.575, 21.517], [0.694, 6.927, 19.156], [2.08, 5.265, 19.227], [7.355, 2.721, 23.524], [7.357, 9.412, 21.992], [9.104, 3.049, 21.708], [9.315, 7.832, 19.362], [9.107, 8.296, 21.708], [0.356, 9.411, 21.994], [7.352, 0.279, 23.466], [9.213, 4.684, 17.748], [2.785, 10.399, 16.54], [0.31, 9.327, 19.903], [9.103, 1.575, 23.094], [5.606, 3.049, 21.711], [2.172, 8.488, 19.269], [5.609, 5.578, 21.518], [5.285, 1.09, 14.649], [0.461, 10.421, 16.344], [9.287, 3.238, 19.16], [2.783, 5.485, 17.321], [3.859, 0.276, 23.465], [2.109, 3.046, 21.705], [0.358, 2.719, 23.517], [10.35, 0.278, 18.311], [5.605, 0.326, 21.507], [3.858, 7.97, 23.522], [7.8, 6.578, 18.898], [2.108, 8.296, 21.708], [2.686, 1.78, 15.494], [5.609, 6.825, 23.105], [4.749, 0.078, 17.112], [3.062, 3.56, 16.467], [5.605, 1.572, 23.095], [3.137, 9.881, 14.669], [3.421, 6.86, 19.474], [0.349, 0.278, 23.465], [5.571, 3.105, 19.026], [5.375, 8.239, 18.16], [2.277, 1.977, 19.702], [10.402, 8.516, 14.191], [0.237, 1.711, 19.779], [9.279, 1.839, 17.735], [7.354, 5.529, 23.482], [9.106, 6.826, 23.104], [3.854, 2.718, 23.524], [3.858, 4.162, 21.999], [2.105, 0.323, 21.512], [3.355, 4.668, 14.835], [3.857, 5.528, 23.474], [1.938, 3.175, 18.115], [5.591, 5.596, 18.178], [8.249, 8.137, 15.1], [4.723, 2.873, 17.12], [3.69, 0.968, 13.896], [6.111, 8.782, 15.451], [9.274, 9.058, 17.874], [7.851, 0.167, 15.883], [7.393, 2.675, 14.928], [4.108, 6.936, 17.261], [9.422, 9.742, 15.395], [6.982, 3.431, 17.403], [7.345, 1.142, 13.132], [6.594, 1.31, 18.522], [9.616, 2.301, 15.479], [2.679, 8.437, 17.32], [0.411, 4.278, 19.933], [2.228, 7.745, 14.308], [7.501, 5.128, 17.314]]}, "structure_after_r2SCAN": {"cell_angstrom": [10.5, 10.5, 29.0], "elements": "O O Si O O O O Si O O O Si O O O Si O Si Si O O O O O O O Si O Si Si O O O Si O O Si O Si O Si O O O O Si O O Si O Si O O O O Si O O Si O O Si Si O O Si Si O Si Si O O O Hf O Hf O Hf Hf Hf Hf Hf O O O O O Hf O O O O O O O Hf O Hf O Hf O Hf O O Hf O Hf O Hf O O O Hf O O O O Hf O O O O O Hf O Hf Hf O O O Hf O Hf O O O O Hf O Hf O O O O O O O Ti Na O O O Ti Ti O Na O Na O O Na Ti", "tags": "011101100111100111110100110110010101000001100110000011000111101100001101111222121222221211121211222122211122121111222122121211211211111122222121111111111111111111", "positions_angstrom": [[8.967, 6.445, 8.516], [9.549, 0.383, 13.756], [1.496, 3.149, 12.096], [4.736, 6.85, 10.077], [9.405, 0.626, 8.402], [9.376, 6.394, 12.96], [9.308, 4.922, 10.682], [9.169, 3.607, 6.647], [5.308, 5.463, 5.688], [5.58, 4.155, 13.36], [7.979, 8.641, 12.608], [6.773, 8.239, 11.576], [3.11, 8.057, 11.988], [7.286, 8.563, 8.28], [1.901, 3.538, 7.929], [-0.029, 0.402, 12.423], [7.302, 0.505, 9.707], [2.054, 4.339, 9.293], [8.845, 0.085, 9.782], [2.62, 9.504, 9.916], [4.008, 9.13, 7.769], [3.642, 4.67, 9.45], [6.119, 5.39, 8.121], [0.86, 5.498, 9.19], [5.884, 9.477, 11.042], [7.216, 5.247, 15.202], [3.455, 10.267, 8.764], [8.238, 4.112, 12.948], [2.524, 9.523, 11.514], [6.698, 5.622, 6.569], [3.082, 10.198, 5.607], [9.507, 0.69, 11.139], [2.336, 0.606, 7.94], [8.914, 7.766, 13.676], [7.866, 4.524, 6.222], [0.965, 1.708, 12.567], [9.377, 0.523, 6.775], [7.292, 7.122, 6.214], [1.704, 3.716, 6.326], [3.676, 7.601, 5.473], [1.979, 0.696, 6.346], [0.99, 9.67, 12.061], [5.682, 7.34, 12.413], [3.804, 6.419, 7.653], [4.608, 0.813, 9.287], [3.999, 4.414, 13.236], [5.806, 1.616, 11.614], [8.884, 2.026, 6.323], [8.414, 7.812, 9.19], [9.402, 3.874, 8.232], [4.685, 5.792, 8.844], [0.396, 0.261, 6.198], [1.632, 3.364, 10.52], [3.047, 3.12, 12.721], [2.661, 4.949, 5.764], [9.754, 5.168, 9.137], [0.123, 4.007, 5.965], [0.426, 4.255, 12.683], [7.044, 4.079, 14.071], [3.689, 5.592, 12.184], [7.514, 7.319, 10.468], [7.172, 8.71, 6.646], [9.46, 4.929, 12.286], [3.406, 0.255, 12.033], [8.358, 9.813, 6.277], [4.127, 9.036, 6.152], [3.829, 6.07, 6.07], [2.122, 2.226, 5.77], [4.294, 6.985, 11.637], [5.828, 0.58, 10.456], [5.762, 9.239, 5.98], [9.341, 8.997, 9.759], [7.189, 3.826, 19.622], [6.272, 1.571, 16.161], [1.805, 0.308, 18.27], [3.665, 9.437, 21.7], [0.163, 5.556, 23.18], [1.912, 1.6, 22.804], [5.261, 10.302, 18.781], [7.16, 4.193, 21.71], [5.764, 7.088, 19.307], [1.913, 6.853, 22.808], [8.903, 5.603, 21.228], [7.165, 8.001, 23.235], [8.901, 0.352, 21.217], [0.163, 7.998, 23.231], [3.651, 9.429, 19.679], [0.162, 4.19, 21.706], [6.976, 9.002, 19.593], [4.075, 1.556, 19.279], [3.478, 4.037, 19.6], [5.416, 8.322, 21.419], [4.243, 7.243, 15.367], [1.912, 5.602, 21.225], [0.488, 6.988, 18.857], [1.857, 5.319, 18.938], [7.16, 2.748, 23.233], [7.162, 9.439, 21.7], [8.909, 3.076, 21.416], [9.111, 7.881, 19.033], [8.912, 8.323, 21.416], [0.161, 9.438, 21.702], [7.157, 0.306, 23.174], [9.035, 4.735, 17.489], [2.562, 10.479, 16.287], [0.081, 9.368, 19.611], [8.908, 1.602, 22.802], [5.411, 3.076, 21.419], [1.977, 8.542, 18.986], [5.414, 5.605, 21.227], [5.094, 1.187, 14.472], [0.324, 10.52, 16.169], [9.082, 3.287, 18.879], [2.564, 5.54, 17.04], [3.664, 0.303, 23.173], [1.914, 3.073, 21.414], [0.163, 2.746, 23.226], [10.192, 0.358, 18.094], [5.41, 0.353, 21.215], [3.663, 7.997, 23.231], [7.606, 6.643, 18.592], [1.913, 8.323, 21.416], [2.48, 1.846, 15.278], [5.414, 6.852, 22.813], [4.54, 0.134, 16.888], [2.891, 3.6, 16.231], [5.41, 1.599, 22.803], [2.954, 9.954, 14.447], [3.207, 6.907, 19.18], [0.154, 0.305, 23.173], [5.372, 3.168, 18.778], [5.176, 8.253, 17.859], [2.105, 2.045, 19.436], [10.265, 8.487, 14.226], [0.057, 1.78, 19.527], [9.066, 1.869, 17.477], [7.159, 5.556, 23.19], [8.911, 6.853, 22.812], [3.659, 2.745, 23.233], [3.663, 4.189, 21.707], [1.91, 0.35, 21.22], [3.316, 4.701, 14.642], [3.662, 5.555, 23.182], [1.728, 3.223, 17.85], [5.39, 5.604, 17.939], [8.093, 8.015, 15.064], [4.534, 2.906, 16.9], [3.532, 1.055, 13.681], [5.93, 8.745, 15.191], [9.135, 9.103, 17.501], [7.601, 0.097, 15.672], [7.29, 2.64, 14.75], [3.873, 6.996, 16.971], [9.212, 9.655, 15.403], [6.801, 3.472, 17.164], [7.318, 1.001, 13.069], [6.408, 1.365, 18.307], [9.564, 2.241, 15.22], [2.47, 8.489, 17.043], [0.21, 4.327, 19.651], [2.096, 7.763, 14.201], [7.314, 5.164, 17.06]]}, "run_times": ["melt and quench of 2 cells with the learned potential PET-MAD, 64 runs (162 atoms): 1,758 to 5,861 s each on 4 vCPUs (AMD EPYC, Intel Xeon).", "r²SCAN relaxation, 127 runs (162 atoms): 90 to 885 s each on 16 vCPUs (AMD EPYC, Intel Xeon).", "HSE06 single point, 4 runs (162 atoms): 445 to 780 s each on 16 vCPUs (AMD EPYC, Intel Xeon)."]}